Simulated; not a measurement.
{"formula": "MgInGaSe4", "space_group": "I-4", "property": "quasiparticle band gap", "method": {"name": "G₀W₀ from r²SCAN, without phonons or spin–orbit coupling, but for the values that name the coupling", "program": "dft", "known_error": "In our tests on 16 semiconductors with heavy atoms, none an oxide, G₀W₀ from r²SCAN missed the measured band gap by 0.2 eV on average without spin–orbit coupling, and by 0.13 with it."}, "notes": ["For the gap with spin–orbit coupling, each band edge is moved as the coupling moves it in r²SCAN.", "Excitons absorb light below this gap: by some tens of meV in a covalent semiconductor, by up to several tenths of an eV in an oxide, and by 1 to 4 eV where molecular ions or separate groups, such as NO₂⁻ or VO₄³⁻, hold them.", "The DFT code gives the quasiparticle levels, and our own scripts extrapolate them in plane waves and k-points and interpolate them onto a denser mesh of k-points.", "Coordinates of k are in the reciprocal axes of the conventional cell."], "caution": "Some of these results are doubtful; see the notes after them.", "values": {"band_gap_eV": 3.18, "gap_type": "direct, or nearly so", "valence_top_at": "Γ", "conduction_bottom_at": "Γ", "least_direct_gap_eV": 3.18, "numerical_error_eV": 0.07, "quasiparticle_weight_at_valence_top": 0.77, "quasiparticle_weight_at_conduction_bottom": 0.8, "gap_between_the_same_states_in_r²SCAN_eV": 2.26, "gap_between_the_same_states_with_bare_exchange_eV": 8.2, "band_gap_with_spin_orbit_eV": 3.05, "gap_type_with_spin_orbit": "direct", "least_direct_gap_with_spin_orbit_eV": 3.05}, "structure": {"cell": {"a": 5.873, "c": 10.936}, "sites": [["Mg", "2a", 0, 0, 0], ["In", "2b", 0, 0, 0.5], ["Ga", "2c", 0, 0.5, 0.25], ["Se", "8g", 0.2461, 0.2509, 0.8594]], "relaxed_in": "r²SCAN+rVV10", "starting_structure": "a calculated one from the Alexandria database"}, "ground_state": {"method": "r²SCAN+rVV10", "program": "dft", "energy_above_hull_meV_per_atom": 7, "band_gap_eV": 2.22, "magnetic_order": "none"}, "notes_on_the_results": {"notes": ["G₀W₀ starts from r²SCAN without rVV10, whose gap on this structure is 2.26 eV.", "Other k-points, in another valley or along a flat band, lie so near an edge in energy that whether the gap is direct is too close to tell. Taken at face value, the valence band is 0.02 eV lower at a point near k = (0.2, 0, 0.33) than at Γ.", "On 32 k-points, with the screening and the empty bands cut off at 100 eV, G₀W₀'s gap is an unconverged 3.08 eV. Extrapolating the mesh, from 16 and 32 points, changes that by +0.05 eV. Extrapolating the basis, by runs with harder PAW files and cutoffs of up to 260 eV on a coarser mesh, and by a remainder that is fitted to higher cutoffs in small cells, changes it by +0.05 eV. The numerical error is about ±0.07 eV, mostly from the basis."]}, "run_times": {"this_property": ["G₀W₀@r²SCAN quasiparticle energies with their ground state, 5 runs (7 atoms): from 9 s (4 k-points, 478 bands, 100 eV screening cutoff) to 58 s (32 k-points, 478 bands, 100 eV screening cutoff) on 4 vCPUs (Intel Xeon), summing to 2.4 min.", "G₀W₀@r²SCAN quasiparticle energies with their ground state (7 atoms, 4 k-points, 1,853 bands, 260 eV screening cutoff): 54 s on 16 vCPUs (Intel Xeon).", "r²SCAN+rVV10 single point with band energies (7 atoms, 4×4×4 k-mesh, bands at 6 k-points): 9 s on 4 vCPUs (Intel Xeon).", "r²SCAN single point, 2 runs (7 atoms): 10 s (4×4×4 k-mesh) and 13 s (200 k-points) on 4 vCPUs (AMD EPYC).", "r²SCAN single point with band energies, 2 runs (7 atoms, 4×4×4 k-mesh): 11 s (bands at 18 k-points) and 17 s (bands at 62 k-points) on 4 vCPUs (AMD EPYC).", "r²SCAN+SOC single point with band energies (7 atoms, 4×4×4 k-mesh, with a search for the band edges over many further k-points): 11 s on 16 vCPUs (Intel Xeon).", "Together these used 31 vCPU-minutes."]}}